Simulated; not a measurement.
{"formula": "Ba2AsSe3Br", "space_group": "Pnma", "property": "point defect", "of": {"defect": "F on Se's site", "site": ["Se", "8d", 0.209, 0.0017, 0.4175]}, "method": {"name": "r²SCAN+rVV10 supercell at one k-point, searched from several starting structures in PBEsol, corrected for its size, and set against HSE06's band edges", "program": "VASP 6.6.1, with our DFT code for the band edges and the permittivity, and pydefect 0.10.1 for the correction"}, "notes": ["Charges from +1 to −1 were calculated, in a supercell of 56 atoms whose images lie 12.3 Å apart. There, at one mean-value k-point, away from Γ, VASP relaxed twelve defect structures with PBEsol, and then, with r²SCAN+rVV10, the best at each charge that the defect held. A relaxation stops, often at its first step in the second functional, once it is predicted to gain under 4 meV more in the first or 8 meV in the second, and that gain is counted. One that runs out of steps may have up to 50 meV left. The size correction (after Kumagai and Oba) uses a static permittivity of 9 to 25 by axis. Of two sites it is on the one that is lowest at a charge of +1, by 0.09 eV in PBEsol. Its other charges were started only there, and on another site its levels may differ.", "Br₂ and F₂ are taken as no richer than at 1000 K and 1 bar, and all else is at 0 K.", "The remaining notes are on the crystal's structure and ground state.", "The gap in r²SCAN+rVV10 is typically 20 to 30% too narrow, by our tests."], "caution": "Some of these results are doubtful; see the notes after them.", "structure": {"cell": {"a": 12.281, "b": 7.091, "c": 9.993}, "sites": [["Ba", "4c", 0.1291, 0.25, 0.1421], ["Ba", "4c", 0.1592, 0.25, 0.6901], ["As", "4c", 0.4117, 0.25, 0.9715], ["Se", "4c", 0.395, 0.25, 0.2089], ["Se", "8d", 0.209, 0.0017, 0.4175], ["Br", "4c", 0.4479, 0.25, 0.6081]], "relaxed_in": "r²SCAN+rVV10", "starting_structure": "a calculated one from the Open Quantum Materials Database"}, "values": {"host_band_gap_eV": 2.59, "stable_charges": [1, 0, -1], "transition_levels": [{"charges": "+1/0", "above_valence_band_eV": 0.92, "below_conduction_band_eV": 1.67}, {"charges": "0/-1", "above_valence_band_eV": 1.51, "below_conduction_band_eV": 1.08}], "formation_energy_with_fermi_level_at_valence_band_top_eV": {"+1": 0.79, "0": 1.71, "-1": 3.21}, "formation_energy_with_fermi_level_in_mid_gap_eV": 1.71, "growth_for_these_energies": {"favours_the_defect": "most", "chemical_potentials_from_elements_at_0_K_eV": {"F": -4.37, "Se": -0.47}, "in_equilibrium_with": ["elemental As", "solid BaSe from the Materials Project", "solid Ba₂As₂Se₅ from the Materials Project", "solid BaBrF from the Materials Project"]}, "unpaired_electrons": {"+1": 0, "0": 1, "-1": 0}, "capture_of_a_carrier": {"charge_before": -1, "captures": "hole", "zero_phonon_line_eV": 1.51, "relaxation_energy_eV": 0.58, "mean_phonon_energy_meV": 17, "huang_rhys_factor": null, "classical_barrier_to_nonradiative_capture_eV": 0.37, "emission_peak_if_radiative_eV": 0.93, "emission_width_at_300_K_eV": 0.42}}, "ground_state": {"method": "r²SCAN+rVV10", "program": "our DFT code", "energy_above_hull_meV_per_atom": 0, "magnetic_order": "none"}, "notes_on_the_results": {"notes": ["Aligned by the mean electrostatic potential, HSE06's valence-band top lies 0.31 eV below r²SCAN+rVV10's, and its conduction-band bottom 0.24 eV above r²SCAN+rVV10's, whose gap is 2.04 eV with the supercell's settings. Unless it is said below, a deep level stays put while those edges move, so its depth changes by that edge's shift.", "At a charge of +1, it has 1 As at 1.94 Å and 1 Ba at 2.82 Å, where Se had 1 As at 2.38 Å and 2 Ba at 3.31 Å (of which 1 Ba is now 3.86 Å away), and lies 0.8 Å off the site. At a charge of 0, with one unpaired electron and 62% of the atoms' spin on one As, it has 2 Ba at 2.50 Å, where Se had 1 As at 2.38 Å and 2 Ba at 3.31 Å (of which 1 Ba is now 3.72 Å away and 1 As is now 3.27 Å away), and lies 1.2 Å off the site. At a charge of −1, it has 3 Ba at 2.59 to 2.82 Å, where Se had 1 As at 2.38 Å and 2 Ba at 3.31 Å (of which 1 As is now 3.63 Å away), and lies 1.0 Å off the site, and one As atom has moved 1.0 Å away from the defect's site.", "At a charge of −1 the defect can capture a hole from the valence-band top, which frees 1.51 eV. The atoms then move, by 12.6 amu^½ Å in mass-weighted distance, and give 0.58 eV to phonons, so the emission peaks at 0.93 eV. Of that relaxation, 0.12 eV is the correction for the cell's size, mostly for the ions' polarisation beyond it. The motion and its forces are only those within the cell. By the forces that set off that motion, the phonons' mean energy is 17 meV, and so the Huang–Rhys factor is 35. That makes the band 0.23 eV wide at half its height in the cold, and 0.42 eV at 300 K. The two states' parabolas cross 0.37 eV up, which is the classical barrier to capture without light. Any error in HSE06's gap passes into these energies. Stiff modes rule the phonons' mean energy, and far softer ones the atoms' motion, so that Huang–Rhys factor can't be trusted. In our tests in GaN, this method's emission peaks were 0.15 to 0.9 eV too low.", "Only the nearest neighbours are listed, so longer bonds may be left out. HSE06 often makes so wide a gap too narrow, by a few tenths of an eV or, in the widest, by over 2 eV, so levels may lie further from one edge or both than is given, and one just inside the true gap may be missed. The edges' error also passes into the formation energies of charged states, and of those with a shallow or localised carrier."], "on_the_method": {"known_error": "Twenty donors' levels were 0.15 eV from measured ones on average, but the seven deeper than 0.1 eV were 0.4 off and the worst 1.4; formation energies were 0.5 eV off for Schottky and Frenkel pairs, nearly all in halides, and a like calculation of neutral oxygen vacancies was 0.8 eV off."}}, "run_times": {"this_property": ["Our DFT code, r²SCAN single point (28 atoms, 12 k-points): 19 s on 4 vCPUs (Intel Xeon).", "Our DFT code, r²SCAN single point (28 atoms, 54 k-points): 11 s on 16 vCPUs (AMD EPYC).", "Our DFT code, r²SCAN single point with band energies, 3 runs (28 atoms): from 14 s (24 k-points, bands at 4 k-points) to 52 s (12 k-points, bands at 49 k-points) on 16 vCPUs (Intel Xeon), summing to 99 s.", "Our DFT code, HSE06 single point with band energies (28 atoms, 12 k-points, bands at 3 k-points): 6.1 min on 32 vCPUs (Intel Xeon).", "Our DFT code, r²SCAN DFPT Γ-point phonons, permittivity and Born charges with their ground state (28 atoms, 24 k-points, 72-point k-mesh for the density and further k-points of its own for the field's response): 9.6 min on 16 vCPUs (Intel Xeon).", "Our DFT code, r²SCAN DFPT Γ-point phonons with their ground state (28 atoms, 72 k-points): 7.7 min on 16 vCPUs (Intel Xeon).", "pydefect, finite-size charge corrections, 11 runs: 2 to 3 s each on 4 vCPUs, summing to 26 s.", "Its runs, timed or not, include those on the perfect crystal, and any on an element, but not those behind its hull of competing phases."]}}